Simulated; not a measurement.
{"formula": "Ba3Mg7Ge4", "space_group": "C2/m", "property": "electric field gradients and quadrupole couplings", "method": {"name": "r²SCAN", "program": "dft", "known_error": "In our tests on 74 crystals, 83 quadrupole couplings of various elements lay typically 10% from the measured ones, and within 25% four times in five, though small ones can be far off."}, "notes": ["The gradients are for atoms at rest. Vzz is the tensor's principal value of largest size. A coupling is the size of eQVzz/h, for the isotope's tabulated quadrupole moment Q (Stone, IAEA, INDC(NDS)-0833, 2021). A site's number counts its element's sites in the structure's order."], "caution": "Some of these results are doubtful; see the notes after them.", "values": {"sites": {"Ba1": {"Vzz_1e21_V_per_m2": 3.51, "asymmetry": 0.48, "isotope": "137Ba", "quadrupole_coupling_size_MHz": 20.0, "highest_NQR_line_MHz": 10.4}, "Ba2": {"Vzz_1e21_V_per_m2": 8.47, "asymmetry": 0.35, "isotope": "137Ba", "quadrupole_coupling_size_MHz": 48.3, "highest_NQR_line_MHz": 24.6}, "Mg1": {"Vzz_1e21_V_per_m2": -0.69, "asymmetry": 0.21, "Vzz_axis": "at 79° to its shortest bond (to Ge)", "isotope": "25Mg", "quadrupole_coupling_size_MHz": 3.31, "highest_NQR_line_MHz": 0.983}, "Mg2": {"Vzz_1e21_V_per_m2": 0.93, "asymmetry": 0.75, "Vzz_axis": "at 85° to its shortest bond (to Ge)", "isotope": "25Mg", "quadrupole_coupling_size_MHz": 4.47, "highest_NQR_line_MHz": 1.23}, "Mg3": {"Vzz_1e21_V_per_m2": 0.71, "asymmetry": 0.34, "Vzz_axis": "towards a neighbouring Ge", "isotope": "25Mg", "quadrupole_coupling_size_MHz": 3.44, "highest_NQR_line_MHz": 1.01}, "Mg4": {"Vzz_1e21_V_per_m2": -0.78, "asymmetry": 0.11, "Vzz_axis": "along a (towards a neighbouring Ge)", "isotope": "25Mg", "quadrupole_coupling_size_MHz": 3.73, "highest_NQR_line_MHz": 1.12}, "Ge1": {"Vzz_1e21_V_per_m2": 7.48, "asymmetry": 0.78, "isotope": "73Ge", "quadrupole_coupling_size_MHz": 35.5, "highest_NQR_line_MHz": 5.61}, "Ge2": {"Vzz_1e21_V_per_m2": 6.72, "asymmetry": 0.66, "isotope": "73Ge", "quadrupole_coupling_size_MHz": 31.8, "highest_NQR_line_MHz": 5.11}}}, "structure": {"cell": {"a": 17.831, "b": 4.634, "c": 10.808, "beta": 125.04}, "sites": [["Ba", "2a", 0, 0, 0], ["Ba", "4i", 0.3036, 0, 0.2987], ["Mg", "2c", 0, 0, 0.5], ["Mg", "4i", 0.1652, 0, 0.4268], ["Mg", "4i", 0.3187, 0, 0.9809], ["Mg", "4i", 0.4934, 0, 0.7045], ["Ge", "4i", 0.1247, 0, 0.8431], ["Ge", "4i", 0.3443, 0, 0.7223]], "relaxed_in": "r²SCAN", "starting_structure": "a calculated one from the Alexandria database"}, "ground_state": {"method": "r²SCAN", "program": "dft", "energy_above_hull_meV_per_atom": 74, "magnetic_order": "none"}, "notes_on_the_results": {"notes": ["At Ba1, Ba2, Ge1 and Ge2, a coarser mesh of k-points may change the gradient by up to a quarter, or by 0.04 × 10²¹ V/m² where it is small."]}, "run_times": {"this_property": ["r²SCAN single point with electric field gradients, 2 runs (14 atoms): 10 s (288 k-points) and 15 s (576 k-points) on 16 vCPUs (AMD EPYC)."]}}